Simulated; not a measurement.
{"formula": "La4Cu3MoO12", "space_group": "P2_1/m", "property": "refractive index and optical absorption", "method": {"name": "r²SCAN by independent particles, moved to HSE06's gap, without excitons, local fields, phonons or spin–orbit coupling", "program": "dft", "known_error": "We have no test on magnets, and in our tests on 54 other crystals with direct gaps over 1.2 eV, it missed the refractive index measured below the gap by 3% on average."}, "notes": ["The onsets share the error of HSE06's gap. In our tests on nine magnetic oxides of copper, HSE06's gap was always wider than the measured one, by 1.4 eV on average.", "Coordinates of k are in the reciprocal axes of the conventional cell.", "The remaining notes are on the crystal's structure and ground state.", "r²SCAN can choose the wrong magnetic order, or give one to a crystal that really has none."], "caution": "Some of these results are doubtful; see the notes after them.", "structure": {"cell": {"a": 6.904, "b": 10.875, "c": 7.952, "beta": 90.02}, "sites": [["La", "4f", 0.2384, 0.0008, 0.1304], ["La", "4f", 0.2498, 0.5033, 0.6202], ["Cu", "2e", 0.1093, 0.25, 0.8376], ["Cu", "2e", 0.1104, 0.25, 0.4139], ["Cu", "2e", 0.5403, 0.25, 0.6335], ["Mo", "2e", 0.5816, 0.25, 0.1214], ["O", "2e", 0.2577, 0.25, 0.6259], ["O", "2e", 0.3175, 0.25, 0.1237], ["O", "2e", 0.7132, 0.25, 0.3192], ["O", "2e", 0.7132, 0.25, 0.9233], ["O", "4f", 0.0823, 0.0839, 0.8714], ["O", "4f", 0.0844, 0.0851, 0.3787], ["O", "4f", 0.4155, 0.5847, 0.3727], ["O", "4f", 0.4181, 0.5752, 0.8778]], "relaxed_in": "r²SCAN", "starting_structure": "a measured one from the Crystallography Open Database"}, "values": {"refractive_index_at_long_wavelengths": 2.05, "electronic_permittivity": 4.19, "refractive_index_at_589_nm": 2.13, "refractive_index_at_589_nm_by_polarisation": {"at 3° from c": 2.1, "along b": 2.12, "nearly perpendicular to the bc plane": 2.16}, "birefringence_at_long_wavelengths": 0.038, "birefringence_at_589_nm": 0.062, "abbe_number": 15, "onset_of_direct_absorption_at_1_per_μm_eV": 3.14, "onset_above_band_gap_eV": 0.14, "onset_of_direct_absorption_at_10_per_μm_eV": 3.32, "direct_absorption_at_589_nm_per_μm": 0, "efficiency_of_an_ideal_solar_cell_0.5_μm_thick_by_direct_absorption_percent": 3.4}, "ground_state": {"method": "r²SCAN", "program": "dft", "energy_above_hull_meV_per_atom": 21, "magnetic_order": "antiferromagnetic", "kind_of_order_is_decided_in_this_method": false}, "notes_on_the_results": {"notes": ["Every transition is moved up by 2.06 eV, which makes the least direct gap 3.01 eV, as in HSE06. That is also its band gap.", "The transition across r²SCAN's least direct gap, at the zone-boundary point k = (0.5, 0.5, 0), is forbidden or nearly so: its Kane energy 2|p|²/m is under 0.01 eV. No transition at that point up to 3.0 eV higher has a mean Kane energy of 1 eV.", "Some polarisation reaches 1 per μm at 3.04 eV, and at 3.23 eV all of them do, a spread of 0.19 eV. The first polarisation lies along b and the last at 43° from a, 90° apart. In between, the strongest absorption falls back to 1.3 per μm, at 3.18 eV.", "Up to 10 eV, the mean ε₂, smoothed, has 6 peaks, of which the lowest in energy and the most prominent are 2.1 at 3.4 eV, 2.3 at 3.9 eV, 1.8 at 5.2 eV and 3.9 at 8.0 eV.", "Sunlight (AM1.5G) offers 1.8 mA/cm² above the band gap of 3.00 eV, of which a film 500 nm thick on a mirror, with no reflection at its front, absorbs 1.4. With only the radiative loss of a perfect absorber with that gap, a film's efficiency would be 3.4%. That is as uncertain as the absorption near the edge.", "The shift exceeds the gap that it corrects, so the strength of the absorption near the edge is uncertain. Where that absorption is strong, the index is uncertain too, even at long wavelengths. In a magnet one shift for all transitions is crude, and those within an ion's own shell, which colour many such crystals, are missing. r²SCAN misplaces the f levels of La, so the transitions from or to them are unreliable.", "The remaining notes are on the crystal's structure and ground state.", "The crystal's relaxation began in space group Pm with 40 atoms in the primitive cell, and ended within 0.03 Å of the higher symmetry of space group P2_1/m.", "The magnetic order is undecided, since the lowest states are too close to rank with confidence.", "A non-collinear magnetic order, of which none was calculated, is likely to be lower.", "Without a U, the gap in r²SCAN of a compound with moments on an open d shell can be several times too narrow."]}, "run_times": {"this_property": ["HSE06 single point with band energies (40 atoms, 12 k-points, bands at 6 k-points, spin-polarised): 2.2 min on 32 vCPUs (AMD EPYC).", "r²SCAN single point with independent-particle optics, 2 runs (40 atoms, 72 k-points, spin-polarised): 4.9 min (1 k-point for the optics, 158 empty bands) and 91 min (231 empty bands) on 16 vCPUs (AMD EPYC).", "Together these used 27 vCPU-hours."]}}